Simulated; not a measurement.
{"formula": "Bi3Ga5O12", "space_group": "Ia-3d", "property": "point defect", "of": {"defect": "V on Ga's site", "site": ["Ga", "24d", 0.375, 0, 0.25]}, "method": {"name": "HSE06 supercell at one k-point, with the atoms held where r²SCAN left them after a search in PBEsol, and corrected for its size", "program": "VASP 6.6.1, with our DFT code for the band gap and the permittivities, and pydefect 0.10.1 for the correction", "known_error": "Twelve levels of V to Ni in five semiconductors, none an oxide or halide, lay 0.2 eV too near the valence band on average and up to 0.75."}, "notes": ["Only the nearest neighbours are listed, so longer bonds may be left out.", "In such a compound of Bi, HSE06's gap may be too wide as well as too narrow, and the levels' depths err with it.", "The remaining notes are on the crystal's structure and ground state.", "With spin–orbit coupling a gap in r²SCAN is usually too narrow, so it needn't be nearer the real one than the gap without."], "caution": "Some of these results are doubtful; see the notes after them.", "structure": {"cell": {"a": 12.534}, "sites": [["Bi", "24c", 0.125, 0, 0.25], ["Ga", "16a", 0, 0, 0], ["Ga", "24d", 0.375, 0, 0.25], ["O", "96h", 0.0311, 0.0514, 0.6478]], "relaxed_in": "r²SCAN", "starting_structure": "a calculated one from the Alexandria database"}, "values": {"host_band_gap_eV": 4.41, "stable_charges": [2, 1, 0], "further_charges_may_be_stable": true, "transition_levels": [{"charges": "+2/+1", "above_valence_band_eV": 2.04, "below_conduction_band_eV": 2.37}, {"charges": "+1/0", "above_valence_band_eV": 2.44, "below_conduction_band_eV": 1.97}]}, "ground_state": {"method": "r²SCAN", "program": "our DFT code", "energy_above_hull_meV_per_atom": 25, "magnetic_order": "none"}, "notes_on_the_results": {"notes": ["Charges from +2 to 0 were calculated, in a supercell of 80 atoms whose images lie 10.9 Å apart. There, at one mean-value k-point, away from Γ, VASP relaxed 14 defect structures with PBEsol, and then, with r²SCAN, the best at each charge that the defect held. A relaxation stops, often at its first step in the second functional, once it is predicted to gain under 4 meV more in the first or 8 meV in the second, and that gain is counted. One that runs out of steps may have up to 50 meV left. The size correction (after Kumagai and Oba) uses a static permittivity of 54. Of two sites it is on the one that is lowest at a charge of +2, by 0.68 eV in PBEsol. Its other charges were started only there, and on another site its levels may differ.", "VASP then ran HSE06 on three of the defect's structures and on the perfect cell, with the atoms held. Those are the states that were stable in r²SCAN or might become so, with any other spin that lay lowest in PBEsol but that neither of the two could hold, and the hybrid hasn't tested any other charge. The valence-band top is the perfect cell's highest level, moved by r²SCAN's step from its k-point to the true top, and the gap of 4.4 eV is HSE06's by our DFT code. These values leave out spin–orbit coupling, which narrows the ground state's gap by 0.59 eV.", "As the Fermi level rises through the gap, the defect's charge goes from +2 to +1, then 0. (+2/+1) lies 2.04 eV above the valence-band top and 2.37 eV below the conduction-band bottom. (+1/0) lies 2.44 eV above the valence-band top and 1.97 eV below the conduction-band bottom. No negative state was found to be stable in the gap.", "Counting from the valence-band top, the study from r²SCAN's energies, in the same gap, has (+2/+1) at 2.41 eV; (+1/0) at 2.74 eV.", "At a charge of +2, it has 4 O at 1.73 Å, where Ga had 4 O at 1.86 Å. At a charge of +1, with one unpaired electron and 93% of the atoms' spin on one V, it has 4 O at 1.81 Å, where Ga had 4 O at 1.86 Å. At a charge of 0, with two unpaired electrons and 97% of the atoms' spin on one V, it has 4 O at 1.90 Å, where Ga had 4 O at 1.86 Å.", "At a charge of +2, HSE06 leaves a force of 0.7 eV/Å, net of any in the perfect cell, on an atom, so that state might gain up to some tenths of an eV by relaxing.", "Where V has a partly filled d or f shell, its levels are less sure, since its structures and spins come from semilocal functionals, and a hybrid too can misplace such a shell. No run was made at a negative charge, since the search stops where PBEsol shows no level of the defect's own for more electrons, so such a state isn't ruled out.", "The remaining notes are on the crystal's structure and ground state.", "The ground state's band edges weren't searched for again with spin–orbit coupling, so its gap with that may be too wide.", "Without spin–orbit coupling, a wide gap in r²SCAN of an oxide of Bi is typically within about 10% of the measured edge of absorption."]}, "run_times": {"this_property": ["Our DFT code, r²SCAN single point (80 atoms, 3×3×3 k-mesh): 11 s on 16 vCPUs (AMD EPYC).", "Our DFT code, HSE06 single point with band energies (80 atoms, 2×2×2 k-mesh, bands at 2 k-points): 6.7 min on 32 vCPUs (Intel Xeon).", "Our DFT code, r²SCAN single point with band energies (80 atoms, 3×3×3 k-mesh, bands at 4 k-points): 14 s on 16 vCPUs (AMD EPYC).", "Our DFT code, r²SCAN DFPT Γ-point phonons, permittivity and Born charges with their ground state (80 atoms, 3×3×3 k-mesh, further k-points of its own for the field's response): 8.0 min on 16 vCPUs (AMD EPYC).", "pydefect, finite-size charge corrections, 12 runs: 2 to 3 s each on 4 vCPUs (AMD EPYC), summing to 29 s.", "Its runs, timed or not, include those on the perfect crystal, and the semilocal search for the defect's structures."]}}